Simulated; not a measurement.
{"formula": "AsTeS2", "space_group": "P1", "property": "Seebeck coefficient against doping and temperature", "of": {"carriers": "electrons"}, "method": {"name": "Boltzmann equation at a constant relaxation time, on r²SCAN's bands with spin–orbit coupling and without rVV10", "program": "The DFT code and BoltzTraP2 26.3.1", "known_error": "In our only tests with gaps over 1 eV in r²SCAN, on three oxides and TiCoSb, whose gaps reach 2.2 eV, it fell short of all 14 measured coefficients, typically by a third. Our checks add no k-points between the lines that a note describes, so a value can occasionally be off by several times what they show, above all where many bands cross near an edge, as in a supercell."}, "notes": ["Each mass is that of one parabolic band with as many electrons and the same conductivity or Seebeck coefficient. Those are of the electrons alone, and count the undoped crystal's own among them.", "While one sign of carrier conducts, the coefficient depends on how the relaxation time changes with energy, and not on its length. The second set of values has scattering in proportion to the density of states, which in doped crystals missed measurements by more, nearly always falling short, and sometimes had the wrong sign.", "The highest power factor is sought among the dopings of 10¹⁷ to 10²¹ per cm³ that give the coefficient the carriers' own sign, and leave the Fermi level within 0.5 eV of the gap.", "Doping only moves the Fermi level in the static crystal's bands, which is crude at 10²¹ per cm³. Phonon drag and polarons are left out, and whether the crystal can be so doped or so heated isn't calculated.", "The remaining notes are on the crystal's structure and ground state.", "Without spin–orbit coupling, a narrow gap in r²SCAN+rVV10 of a compound of Sb, Te, Hg or Tl can be too wide as well as too narrow."], "caution": "Some of these results are doubtful; see the notes after them.", "structure": {"cell": {"a": 4.69, "b": 5.939, "c": 8.719, "alpha": 89.66, "beta": 103.19, "gamma": 80.17}, "sites": [["As", "1a", 0, 0, 0], ["As", "1a", 0.5466, 0.5729, 0.9032], ["Te", "1a", 0.1505, 0.0388, 0.4336], ["Te", "1a", 0.3268, 0.5675, 0.4662], ["S", "1a", 0.1591, 0.5255, 0.7042], ["S", "1a", 0.2487, 0.6364, 0.0786], ["S", "1a", 0.58, 0.9339, 0.8266], ["S", "1a", 0.7599, 0.0536, 0.1997]], "relaxed_in": "r²SCAN+rVV10", "starting_structure": "a calculated one from the Alexandria database"}, "values": {"net_doping_per_cm3": [1e+18, 1e+19, 1e+20, 1e+21], "seebeck_coefficient_microvolt_per_K": {"300 K": [-487, -292, -123, -25], "600 K": [-578, -381, -192, -50], "900 K": [-569, -430, -237, -76]}, "seebeck_coefficient_with_scattering_by_density_of_states_microvolt_per_K": {"300 K": [-427, -233, -82, 6], "600 K": [-520, -323, -141, -4], "900 K": [-547, -372, -181, -20]}, "seebeck_coefficient_by_axis_microvolt_per_K": {"best conducting": {"300 K": [-491, -296, -126, -23], "600 K": [-582, -384, -194, -46], "900 K": [-572, -431, -237, -69]}, "second": {"300 K": [-474, -280, -110, -18], "600 K": [-560, -363, -173, -48], "900 K": [-545, -414, -222, -94]}, "third": {"300 K": [-446, -251, -79, -80], "600 K": [-540, -344, -167, -133], "900 K": [-541, -446, -272, -175]}}, "conductivity_over_relaxation_time_1e18_per_ohm_m_s": {"300 K": [0.058, 0.59, 5.8, 39], "600 K": [0.056, 0.56, 5.4, 37], "900 K": [0.056, 0.5, 4.8, 34]}, "conductivity_over_relaxation_time_by_axis_1e18_per_ohm_m_s": {"best conducting": {"300 K": [0.15, 1.5, 15, 110], "600 K": [0.15, 1.5, 14, 99], "900 K": [0.15, 1.3, 13, 90]}, "second": {"300 K": [0.019, 0.19, 1.7, 7.8], "600 K": [0.016, 0.16, 1.5, 7.6], "900 K": [0.015, 0.13, 1.2, 7.6]}, "third": {"300 K": [0.0086, 0.083, 0.58, 3.8], "600 K": [0.0058, 0.056, 0.46, 4.3], "900 K": [0.0056, 0.048, 0.44, 5.0]}}, "undoped_seebeck_coefficient_microvolt_per_K": {"600 K": -310, "900 K": -261}, "undoped_seebeck_coefficient_with_scattering_by_density_of_states_microvolt_per_K": {"600 K": -694, "900 K": -497}, "undoped_seebeck_coefficient_by_axis_microvolt_per_K": {"best conducting": {"600 K": -329, "900 K": -275}, "second": {"600 K": -252, "900 K": -210}, "third": {"600 K": null, "900 K": null}}, "undoped_conductivity_over_relaxation_time_1e18_per_ohm_m_s": {"600 K": 0.00045, "900 K": 0.022}, "undoped_conductivity_over_relaxation_time_by_axis_1e18_per_ohm_m_s": {"best conducting": {"600 K": 0.0011, "900 K": 0.058}, "second": {"600 K": 0.00013, "900 K": 0.0061}, "third": {"600 K": 5.7e-05, "900 K": 0.0027}}, "undoped_carriers_of_each_sign_per_cm3": {"600 K": 5300000000000000.0, "900 K": 3.1e+17}, "fermi_level_above_the_conduction_band_bottom_eV": {"300 K": [-0.08, -0.02, 0.08, 0.32], "600 K": [-0.22, -0.09, 0.04, 0.31], "900 K": [-0.37, -0.2, 0.0, 0.29]}, "conductivity_mass_in_electron_masses": {"300 K": [0.48, 0.48, 0.49, 0.72], "600 K": [0.51, 0.51, 0.52, 0.76], "900 K": [0.56, 0.56, 0.58, 0.82]}, "seebeck_mass_in_electron_masses": {"300 K": [0.95, 0.95, 1.0, 0.82], "600 K": [0.96, 0.97, 0.96, 0.84], "900 K": [0.95, 0.95, 0.94, 0.88]}, "highest_power_factor_over_relaxation_time_1e10_W_per_m_K2_s": {"300 K": 8.8, "600 K": 21, "900 K": 31}, "doping_at_that_power_factor_per_cm3": {"300 K": 9e+19, "600 K": 2e+20, "900 K": 3e+20}, "seebeck_coefficient_at_that_power_factor_microvolt_per_K": {"300 K": -128, "600 K": -154, "900 K": -165}, "gap_of_these_bands_eV": 1.03}, "ground_state": {"method": "r²SCAN+rVV10", "program": "dft", "energy_above_hull_meV_per_atom": 63, "magnetic_order": "none"}, "notes_on_the_results": {"notes": ["The undoped crystal's own electrons and holes change the coefficient by 10 μV/K or more up to 10¹⁸ per cm³ at 900 K, and the second set's often at heavier doping and lower temperature too. Those values hang on the gap, and on giving electrons and holes the same relaxation time. r²SCAN usually makes a gap too narrow. HSE06 gives these bands a gap of 1.45 eV.", "The bands have a gap of 1.03 eV, against a gap of 1.05 eV without spin–orbit coupling.", "Within 0.3 eV of their bottom, the conduction bands have minima at the zone-boundary point k = (0, 0.5, 0) (one valley). Here k is in the reciprocal axes of the conventional cell. Valleys with a barrier of under 15 meV between them count as one. Where two bands cross, the interpolation can make the crossing look like a valley.", "The sums count the calculated bands' states within 1.2 eV of the band edges, with BoltzTraP2's limit on the Fermi function's argument (fd._FD_XMAX) set to 60. For the second set, our script finds the mean squared velocity at each energy in bins of 0.005 meV, on up to eight randomly shifted k-meshes.", "BoltzTraP2 interpolated the bands from 1,228 k-points that symmetry leaves distinct, and misses further points near the edges by about 1 meV. The crystal's lattice planes lie up to 8.5 Å apart, so each k-point near a band edge was put on a line of 12 across the zone, at right angles to those planes. As a check, the sums were repeated with lines of half as many, and with a Fourier series that is smoother from one line to the next, each time with other random shifts. That changes the given tables of Seebeck coefficients and conductivities by 2% or less, with a coefficient's size taken as at least 86 μV/K and at most 500. Any that it changes by over 5%, or doesn't give, is null, as is an axis's coefficient wherever its conductivity is. So is any mass or power factor that rests on one, or itself changes by over 10%, or whose best doping isn't settled.", "The undoped values hang on the gap, and the coefficient above all on the assumption that electrons and holes have the same relaxation time. At 600 K they hold only for a perfect crystal, since a real one's defects can outnumber so few carriers. At 300 K so few carriers cross the gap that they aren't given.", "The values without an axis are for grains of all orientations side by side. In so low a symmetry the axes are the conductivity's principal ones, which are found anew at each doping and temperature. It can conduct under 5% as well along the third as it does at best, so the coefficient there is of little use, and a few carriers of the other sign can set it.", "The remaining notes are on the crystal's structure and ground state.", "The crystal's relaxation moved far from the starting structure.", "Started from a learned potential's guess instead, DFT relaxes the crystal into another form, with space group P1 and 29.14 Å³ per atom, which is 13 meV per atom lower, and which the energy above the hull doesn't count."]}, "run_times": {"this_property": ["r²SCAN single point, 2 runs (8 atoms): 9 s (48 k-points) and 33 s (192 k-points) on 4 vCPUs.", "r²SCAN single point with band energies, 3 runs (8 atoms, 48 k-points): from 29 s (bands at 66 k-points) to 62 s (bands at 173 k-points) on 4 vCPUs, summing to 2.3 min.", "r²SCAN+SOC single point with band energies (8 atoms, 48 k-points, bands at 98 k-points): 3.5 min on 4 vCPUs (AMD EPYC 7R43).", "r²SCAN+SOC single point with band energies, 4 runs (8 atoms, 48 k-points): from 61 s (bands at 190 k-points) to 3.6 min (bands at 239 k-points) on 16 vCPUs (Intel Xeon), summing to 8.3 min.", "r²SCAN+SOC single point with band energies (8 atoms, 48 k-points, bands at 265 k-points): 5 s on one H100 GPU.", "BoltzTraP2, band interpolation and Boltzmann transport, 3 runs (8 atoms, 14 bands): from 17 s (862 irreducible k-points) to 29 s (1,228 irreducible k-points) on 4 vCPUs (AMD EPYC), summing to 75 s.", "BoltzTraP2, band interpolation and search for valleys (8 atoms, 14 bands, 517 irreducible k-points): 9 s on 4 vCPUs (AMD EPYC).", "Together these used 2.7 vCPU-hours and 5 s of an H100."]}}